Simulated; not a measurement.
{"series": "Ions by the loss of OtBu from Si(OH)(OtBu)ₙ, in the gas", "what_changes": "the number of OtBu ligands, n", "about": "These values are gathered from the members' own records, and the series may have further members that aren't given here. A pair of members is compared in the methods that have both. The methods disagree on it if two put it in opposite orders, each by more than any stated margin, and it's otherwise too close to tell if one is within that margin. Signs are counted likewise. A percentage is null where the mean size is within the margin. Agreement between methods doesn't show that they're right.", "quantities": [{"quantity": "the threshold at 0 K of dissociative attachment, with the electron on what is lost, in eV", "methods_and_checks": ["A threshold is the least energy that an electron has to bring for the parts at rest, with no barrier or resonance calculated, and a negative one means that the step gives out energy. Single points in PySCF, in a triple-zeta basis with diffuse functions (quadruple zeta for CCSD(T)), on ωB97X-D3(BJ) structures, with a shared spin–orbit shift and, unless the value is vertical, zero-point energy. A member may never have been made. Each ion has the lowest form that any start reached. Other isomers weren't searched for, and may lie lower. Thresholds of attachment aren't checked against measurements."], "members": [{"member": "e⁻ + Si(OH)(OtBu) → Si(OH) + OtBu⁻", "ωB97M-V": 3.12, "PBE0-D3(BJ)": 2.97, "r²SCAN-D4": 2.91, "B2GP-PLYP-D3(BJ)": 3.06, "CCSD(T)": 3.04}, {"member": "e⁻ + Si(OH)(OtBu)2 → Si(OH)(OtBu) + OtBu⁻", "ωB97M-V": 0.99, "PBE0-D3(BJ)": 1.28, "r²SCAN-D4": 1.33, "B2GP-PLYP-D3(BJ)": 1.18}, {"member": "e⁻ + Si(OH)(OtBu)3 → Si(OH)(OtBu)2 + OtBu⁻", "ωB97M-V": 3.76, "PBE0-D3(BJ)": 3.48, "r²SCAN-D4": 3.37, "B2GP-PLYP-D3(BJ)": 3.63}], "agreement": {"margin": 0.05, "all methods": {"on_each_member's_sign": {"agree": 3, "disagree": 0}, "on_each_pair's_order": {"agree": 3, "disagree": 0}}, "PBE0-D3(BJ) against ωB97M-V": {"on_each_member's_sign": {"agree": 3, "disagree": 0}, "on_each_pair's_order": {"agree": 3, "disagree": 0}, "mean_difference": -0.0467, "mean_absolute_difference_as_percent_of_the_mean_size": 9.1, "mean_absolute_difference_in_changes_between_members_as_percent_of_their_mean_size": 20.6}, "r²SCAN-D4 against ωB97M-V": {"on_each_member's_sign": {"agree": 3, "disagree": 0}, "on_each_pair's_order": {"agree": 3, "disagree": 0}, "mean_difference": -0.0867, "mean_absolute_difference_as_percent_of_the_mean_size": 11.9, "mean_absolute_difference_in_changes_between_members_as_percent_of_their_mean_size": 26.4}, "B2GP-PLYP-D3(BJ) against ωB97M-V": {"on_each_member's_sign": {"agree": 3, "disagree": 0}, "on_each_pair's_order": {"agree": 3, "disagree": 0}, "mean_difference": 0.0, "mean_absolute_difference_as_percent_of_the_mean_size": 4.8, "mean_absolute_difference_in_changes_between_members_as_percent_of_their_mean_size": 11.6}}}, {"quantity": "the threshold at 0 K of dissociative ionisation, in eV", "methods_and_checks": ["A threshold is the least energy that an electron has to bring for the parts at rest, with no barrier or resonance calculated, and a negative one means that the step gives out energy. Single points in PySCF, in a triple-zeta basis with diffuse functions (quadruple zeta for CCSD(T)), on ωB97X-D3(BJ) structures, with a shared spin–orbit shift and, unless the value is vertical, zero-point energy. A member may never have been made. Each ion has the lowest form that any start reached. Other isomers weren't searched for, and may lie lower. The check that follows covers only the members that are marked as within it. On 16 measured thresholds of dissociative ionisation (of halomethanes, three hydrides and three carbonyls), ωB97M-V is off by a mean of 0.25 eV (2.1%), which passes the limit of 3% that was set beforehand, as do its trends."], "members": [{"member": "e⁻ + Si(OH)(OtBu) → Si(OH)⁺ + OtBu + 2 e⁻", "ωB97M-V": 11.32, "PBE0-D3(BJ)": 11.41, "r²SCAN-D4": 11.43, "B2GP-PLYP-D3(BJ)": 11.48, "CCSD(T)": 11.56}, {"member": "e⁻ + Si(OH)(OtBu)2 → Si(OH)(OtBu)⁺ + OtBu + 2 e⁻", "ωB97M-V": 11.22, "PBE0-D3(BJ)": 11.18, "r²SCAN-D4": 11.13, "B2GP-PLYP-D3(BJ)": 11.31}, {"member": "e⁻ + Si(OH)(OtBu)3 → Si(OH)(OtBu)2⁺ + OtBu + 2 e⁻", "ωB97M-V": 11.12, "PBE0-D3(BJ)": 10.93, "r²SCAN-D4": 10.9, "B2GP-PLYP-D3(BJ)": 11.09}], "agreement": {"margin": 0.05, "all methods": {"on_each_member's_sign": {"agree": 3, "disagree": 0}, "on_each_pair's_order": {"agree": 3, "disagree": 0}}, "PBE0-D3(BJ) against ωB97M-V": {"on_each_member's_sign": {"agree": 3, "disagree": 0}, "on_each_pair's_order": {"agree": 3, "disagree": 0}, "mean_difference": -0.0467, "mean_absolute_difference_as_percent_of_the_mean_size": 1.0, "mean_absolute_difference_in_changes_between_members_as_percent_of_their_mean_size": 140.0}, "r²SCAN-D4 against ωB97M-V": {"on_each_member's_sign": {"agree": 3, "disagree": 0}, "on_each_pair's_order": {"agree": 3, "disagree": 0}, "mean_difference": -0.0667, "mean_absolute_difference_as_percent_of_the_mean_size": 1.2, "mean_absolute_difference_in_changes_between_members_as_percent_of_their_mean_size": 165.0}, "B2GP-PLYP-D3(BJ) against ωB97M-V": {"on_each_member's_sign": {"agree": 3, "disagree": 0}, "on_each_pair's_order": {"agree": 3, "disagree": 0}, "mean_difference": 0.0733, "mean_absolute_difference_as_percent_of_the_mean_size": 0.8, "mean_absolute_difference_in_changes_between_members_as_percent_of_their_mean_size": 95.0}}}, {"quantity": "the threshold at 0 K of dissociative attachment, with the electron on what remains, in eV", "methods_and_checks": ["A threshold is the least energy that an electron has to bring for the parts at rest, with no barrier or resonance calculated, and a negative one means that the step gives out energy. Single points in PySCF, in a triple-zeta basis with diffuse functions (quadruple zeta for CCSD(T)), on ωB97X-D3(BJ) structures, with a shared spin–orbit shift and, unless the value is vertical, zero-point energy. A member may never have been made. Each ion has the lowest form that any start reached. Other isomers weren't searched for, and may lie lower. Thresholds of attachment aren't checked against measurements."], "members": [{"member": "e⁻ + Si(OH)(OtBu) → Si(OH)⁻ + OtBu", "ωB97M-V": 4.58, "PBE0-D3(BJ)": 4.12, "r²SCAN-D4": 4.04, "B2GP-PLYP-D3(BJ)": 4.55, "CCSD(T)": 4.51}, {"member": "e⁻ + Si(OH)(OtBu)3 → Si(OH)(OtBu)2⁻ + OtBu", "ωB97M-V": 4.09, "PBE0-D3(BJ)": 3.96, "r²SCAN-D4": 3.97, "B2GP-PLYP-D3(BJ)": 4.25}], "agreement": {"margin": 0.05, "all methods": {"on_each_member's_sign": {"agree": 2, "disagree": 0}, "on_each_pair's_order": {"agree": 1, "disagree": 0}}, "PBE0-D3(BJ) against ωB97M-V": {"on_each_member's_sign": {"agree": 2, "disagree": 0}, "on_each_pair's_order": {"agree": 1, "disagree": 0}, "mean_difference": -0.295, "mean_absolute_difference_as_percent_of_the_mean_size": 6.8, "mean_absolute_difference_in_changes_between_members_as_percent_of_their_mean_size": 67.3}, "r²SCAN-D4 against ωB97M-V": {"on_each_member's_sign": {"agree": 2, "disagree": 0}, "on_each_pair's_order": {"agree": 1, "disagree": 0}, "mean_difference": -0.33, "mean_absolute_difference_as_percent_of_the_mean_size": 7.6, "mean_absolute_difference_in_changes_between_members_as_percent_of_their_mean_size": 85.7}, "B2GP-PLYP-D3(BJ) against ωB97M-V": {"on_each_member's_sign": {"agree": 2, "disagree": 0}, "on_each_pair's_order": {"agree": 1, "disagree": 0}, "mean_difference": 0.065, "mean_absolute_difference_as_percent_of_the_mean_size": 2.2, "mean_absolute_difference_in_changes_between_members_as_percent_of_their_mean_size": 38.8}}}]}